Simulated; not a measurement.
{"formula": "ScHfTe4", "space_group": "P2/m", "property": "relaxed structure and formation energy", "method": {"name": "r²SCAN+rVV10", "program": "dft", "known_error": "On layered crystals in our tests, it missed measured formation enthalpies by 0.08 eV per atom and volumes by 1.9% on average. Its competing phases and elements may have used any of our builds. Put on one zero, their energies agreed within 0.13 meV per atom in nine of ten, but about one magnetic run in fifty ended in another state."}, "notes": ["A learned potential took the relaxation's first steps, and DFT finished it. No distortion of lower symmetry was looked for, except any that an order of spins or orbitals brings, so the crystal may be unstable against one.", "The values with spin–orbit coupling rest on a further run, with no atom moved. All the others leave it out.", "The hull is built from a list of measured and predicted phases of these elements, in the same method. Most of those were relaxed by a learned potential and then loosely by DFT, which in a few left the potential's cell as it was.", "In our tests the cohesive energies of 22 transition metals missed by 0.4 eV per atom on average, and a compound carries its elements' errors in proportion.", "The states at the Fermi level are averaged over about 0.1 eV.", "A label such as Te1 counts that element's sites, in the structure's order.", "The formation energy is relative to hcp Sc (ferromagnetic in r²SCAN+rVV10, unlike the real metal; the moments lower that metal by about 40 meV per Sc atom), hcp Hf and trigonal Te.", "Our list of phases has no other structure of this formula, so none was compared."], "values": {"formation_energy_eV_per_atom": -1.048, "energy_above_hull_meV_per_atom": 45, "cohesive_energy_eV_per_atom": 4.53, "band_gap_eV": 0.0, "states_at_fermi_level_per_eV_per_atom": 0.34, "unenhanced_sommerfeld_coefficient_mJ_per_K2_per_mol_of_atoms": 0.8, "density_g_per_cm3": 6.68, "volume_Å3_per_atom": 30.42, "magnetic_order": "none", "formation_energy_with_spin_orbit_eV_per_atom": -1.056, "band_gap_with_spin_orbit_eV": 0.0, "states_at_fermi_level_with_spin_orbit_per_eV_per_atom": 0.32, "dimensions_of_bonding": 2, "is_polar": false, "nearest_neighbours_Å": {"Hf–Te": 2.86, "Sc–Te": 2.89}, "neighbours": {"Sc": "6 Te (4 at 2.89 and 2 at 2.90 Å) [ScTe₆ octahedron, angles 87 to 93°]", "Hf": "6 Te (2 at 2.86 and 4 at 2.88 Å) [HfTe₆ octahedron, angles 87 to 93°]", "Te1": "2 Hf at 2.88 Å and 1 Sc at 2.90 Å", "Te2": "1 Hf at 2.86 Å and 2 Sc at 2.89 Å"}, "shortest_distances_of_other_pairs_Å": {"Sc–Sc": 3.97, "Hf–Hf": 3.97, "Sc–Hf": 3.98}, "lowest_mixture_of_other_formulas": [{"formula": "HfTe2", "space_group": "P-3m1", "share_of_atoms": 0.417, "formation_energy_eV_per_atom": -0.981, "structure_is_from": "the Materials Project"}, {"formula": "Sc2Te3", "space_group": "Fddd", "share_of_atoms": 0.417, "formation_energy_eV_per_atom": -1.442, "structure_is_from": "the Materials Project"}, {"formula": "HfTe5", "space_group": "Cmcm", "share_of_atoms": 0.167, "formation_energy_eV_per_atom": -0.503, "structure_is_from": "the Materials Project"}], "energy_above_that_mixture_meV_per_atom": 45}, "structure": {"cell": {"a": 6.659, "b": 3.971, "c": 6.902, "beta": 90.19}, "sites": [["Sc", "1a", 0, 0, 0], ["Hf", "1f", 0, 0.5, 0.5], ["Te", "2m", 0.262, 0, 0.3366], ["Te", "2n", 0.2615, 0.5, 0.8302]], "relaxed_in": "r²SCAN+rVV10", "before_relaxation": {"source": "a calculated one from the Alexandria database", "space_group": "P2/m", "cell": {"a": 6.831, "b": 3.98, "c": 6.897, "beta": 90.32}, "sites": [["Sc", "1a", 0, 0, 0], ["Hf", "1f", 0, 0.5, 0.5], ["Te", "2m", 0.2597, 0, 0.3377], ["Te", "2n", 0.2586, 0.5, 0.831]]}}, "notes_on_the_results": {"notes": ["Through its 6 Te, Sc shares edges with 2 Sc and 4 Hf. Through its 6 Te, Hf shares edges with 4 Sc and 2 Hf.", "The strongest bonds, judged by their lengths, form layers, and the shortest contact between those is Te–Te at 3.88 Å.", "No lower state came from starting with parallel spins."]}, "run_times": {"relaxation_and_ground_state": ["The learned potential PET-MAD, first guess at the structure, which DFT may not use (6 atoms): 11 s on 4 vCPUs (AMD EPYC).", "r²SCAN+rVV10 single point, 4 runs (6 atoms): from 10 s (168 k-points, light settings) to 18 s (168 k-points, spin-polarised, light settings) on 4 vCPUs (AMD EPYC), summing to 58 s.", "r²SCAN+rVV10 relaxation, 2 runs (6 atoms): 15 s (192 k-points, 7 steps) and 18 s (480 k-points, 6 steps) on 16 vCPUs (AMD EPYC).", "r²SCAN+rVV10 single point with band energies (6 atoms, 224 k-points, bands at 332 k-points): 9 s on 16 vCPUs (AMD EPYC).", "r²SCAN+rVV10 single point with density of states (6 atoms, 108 k-points, 864-point k-mesh for the density of states): 10 s on 16 vCPUs (AMD EPYC).", "r²SCAN+rVV10+SOC single point with density of states (6 atoms, 108 k-points, 864-point k-mesh for the density of states): 35 s on 16 vCPUs (AMD EPYC).", "Together these used 28 vCPU-minutes."]}}